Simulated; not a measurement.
{"formula": "TiTaMoO6", "space_group": "P-31c", "property": "refractive index and optical absorption", "method": {"name": "r²SCAN+U by independent particles, moved to HSE06's gap, without excitons, local fields, phonons or spin–orbit coupling", "program": "dft", "known_error": "We have no test on magnets, and in our tests on 54 other crystals with direct gaps over 1.2 eV, it missed the refractive index measured below the gap by 3% on average."}, "notes": ["In a magnet one shift for all transitions is crude, and those within an ion's own shell, which colour many such crystals, are missing.", "Spin–orbit coupling, which is left out, may change the gap and this spectrum.", "The onsets share the error of HSE06's gap. In our one test on a magnet of a 4d or 5d metal HSE06's gap was about 2 eV wider than the measured one, and in 44 magnetic insulators of 3d metals it missed by 0.7 eV on average.", "Coordinates of k are in the reciprocal axes of the conventional cell.", "The remaining notes are on the crystal's structure and ground state.", "The gap in r²SCAN+U may be too narrow, but a U on Mo or W can also open a gap in a crystal that is really a metal.", "r²SCAN+U can choose the wrong magnetic order, or give one to a crystal that really has none."], "caution": "Some of these results are doubtful; see the notes after them.", "values": {"refractive_index_at_long_wavelengths": 2.41, "electronic_permittivity": 5.79, "refractive_index_at_589_nm": 2.6, "refractive_index_at_589_nm_by_polarisation": {"across c": 2.66, "along c": 2.48}, "birefringence_at_long_wavelengths": 0.147, "birefringence_at_589_nm": 0.175, "abbe_number": null, "onset_of_direct_absorption_at_1_per_μm_eV": 2.45, "onset_above_band_gap_eV": 0.04, "onset_of_direct_absorption_at_10_per_μm_eV": 2.72, "direct_absorption_at_589_nm_per_μm": 0, "efficiency_of_an_ideal_solar_cell_0.5_μm_thick_by_direct_absorption_percent": 12.8}, "structure": {"cell": {"a": 5.135, "c": 8.986}, "sites": [["Ti", "2c", "1/3", "2/3", 0.25], ["Ta", "2d", "2/3", "1/3", 0.25], ["Mo", "2b", 0, 0, 0], ["O", "12i", 0.0027, 0.3504, 0.1335]], "relaxed_in": "r²SCAN+U (U = 1.4 eV on Ti and 2.7 eV on Mo)", "starting_structure": "a calculated one from the Alexandria database"}, "ground_state": {"method": "r²SCAN+U", "program": "dft", "energy_above_hull_meV_per_atom": 42, "magnetic_order": "antiferromagnetic"}, "notes_on_the_results": {"notes": ["Every transition is moved up by 0.09 eV, which makes the least direct gap 2.43 eV, as in HSE06. The band gap in HSE06 is 2.41 eV, and without phonons nothing is absorbed between the two.", "The transition across r²SCAN+U's least direct gap, at a point near k = (0.31, −0.16, 0.4), is weak: its Kane energy 2|p|²/m is 0.09 eV, as a mean over polarisations (0.12 across c and 0.01 along c). The first transition at that point whose mean Kane energy is 1 eV or more lies 2.47 eV higher.", "The polarisations' onsets lie close together: their spread, from where one reaches 1 per μm to where all do, is 0.05 eV.", "Up to 9 eV, the mean ε₂, smoothed, has peaks of 3.2 at 2.9 eV, 6.2 at 4.4 eV, 5.6 at 6.7 eV and 5.7 at 8.3 eV.", "The mean index rises by 0.3180 from 656 to 486 nm, for an Abbe number of 5.0, which doesn't count, since the crystal absorbs at or near those wavelengths.", "Sunlight (AM1.5G) offers 7.4 mA/cm² above the band gap of 2.41 eV, of which a film 500 nm thick on a mirror, with no reflection at its front, absorbs 6.6. With only the radiative loss of a perfect absorber with that gap, a film's efficiency would be 12.8%.", "HSE06 can hold up moments and open a false gap in a compound of a 4d or 5d metal that is really a metal, as many ruthenates and molybdates are."]}, "run_times": {"this_property": ["HSE06 single point with band energies (18 atoms, 48 k-points, bands at 6 k-points, spin-polarised): 54 s on 16 vCPUs (AMD EPYC).", "PBEsol+U single point (18 atoms, 18 k-points, spin-polarised): 13 s on 4 vCPUs (AMD EPYC).", "HSE06 single point (18 atoms, 48 k-points, spin-polarised): 95 s on 16 vCPUs (AMD EPYC).", "r²SCAN+U single point with independent-particle optics, 2 runs (18 atoms, 320 k-points, spin-polarised): 47 s (1 k-point for the optics, 55 empty bands) and 20 min (78 empty bands) on 16 vCPUs.", "Together these used 6.1 vCPU-hours."]}}